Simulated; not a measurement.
{"formula": "LaCuP2", "space_group": "Fmm2", "property": "orbital make-up of the electronic states", "method": {"name": "r²SCAN, with Löwdin's projections of the states", "program": "our DFT code", "known_error": "In our tests on 61 crystals, our DFT code and VASP agreed within 0.05 eV on a centre and 1 point on a share nine times in ten, but another choice of orbitals often changes a share by 10 to 60% of itself, and typically moves a centre by 0.1 eV, or by 0.3 for an early metal's d and 0.7 for a metal's p."}, "notes": ["Our DFT code projects the states on free atoms' orbitals, made orthogonal by Löwdin's method, and our own script averages over energy, so counts and shares are approximate.", "A shell's centre is the mean energy of the middle 80% of its filled states, over all its element's atoms, and its marks are the means around their 10% and 90% points. Its count includes its share of the bonds, so a formally empty shell has one too.", "Energies are from the Fermi level, and states are counted down to −12 eV, or −17 for La 5d and P 3p. A shell may have gaps between its marks, so its centre is a mean and needn't be a level. Weight in a distant band can pull a mark far out, and the centre too.", "Densities of states are of both spins, and are converged to about 5%, except beside narrow peaks and in dips. Those at the Fermi level are averaged over about 0.1 eV, so beside a steep edge they take in its tail.", "The rest of the states lies in shells that aren't named, such as most elements' outer s, or in no orbital, as between the atoms. Most metals' empty p shells aren't projected on, so their neighbours' counts and shares take in part of that weight.", "The d shell of La is wide enough to take in part of the neighbours' states, so its weight in the filled states and at the Fermi level can be too high.", "The f shell of La is empty in the free atom, so its count is mixed in from other states, and its weight in the filled states and at the Fermi level depends much on the projection."], "values": {"filled_shells": {"La 5d": {"electrons_per_atom": 2.1, "centre_eV": null, "lower_mark_eV": null, "upper_mark_eV": -0.8}, "La 4f": {"electrons_per_atom": 0.2, "centre_eV": -1.9, "lower_mark_eV": -5.7, "upper_mark_eV": -0.4}, "Cu 3d": {"electrons_per_atom": 9.7, "centre_eV": -3.15, "lower_mark_eV": -4.5, "upper_mark_eV": -1.6}, "P 3p": {"electrons_per_atom": 3.7, "centre_eV": -3.25, "lower_mark_eV": -6.4, "upper_mark_eV": -0.9}}, "states_at_the_fermi_level_per_eV_per_atom": 0.2, "mean_states_per_eV_per_atom_in_ranges_from_the_fermi_level": {"−1.5 to 0 eV": 0.58, "−0.3 to 0 eV": 0.2, "0 to 0.3 eV": 0.18, "0 to 1.5 eV": 0.2}, "shares_at_the_fermi_level_percent": {"P 3p": 54, "La 5d": 18, "Cu 3d": 12, "La 4f": 7, "the rest": 8}, "states_at_the_fermi_level_per_eV_per_atom_of_its_element": {"La 5d": 0.15, "La 4f": 0.057, "Cu 3d": 0.096, "P 3p": 0.22}}, "structure": {"cell": {"a": 5.477, "b": 20.358, "c": 5.498}, "sites": [["La", "8c", 0, 0.1184, 0], ["Cu", "8b", 0.25, 0.25, 0.249], ["P", "8c", 0, 0.1814, 0.4994], ["P", "8d", 0.2038, 0, 0.2798]], "relaxed_in": "r²SCAN", "starting_structure": "a calculated one from the Alexandria database"}, "ground_state": {"method": "r²SCAN", "program": "our DFT code", "energy_above_hull_meV_per_atom": 11, "magnetic_order": "none"}, "notes_on_the_results": {"notes": ["Part of La 5d lies far down, among the s bands, which pull its lower mark down to −9.9 eV, and can pull its centre too, which comes out at −3.30 eV, so neither is given as a value.", "Within 1.5 eV of the Fermi level the density of states, per eV and atom and averaged over about 0.1 eV, is highest (1.01) at −1.30 eV. It stays above half of that from −2.03 to −0.48 eV, which reaches beyond those 1.5 eV. Within 1.5 eV of the Fermi level it is lowest (0.13) at +0.45 eV.", "The remaining notes are on the crystal's structure and ground state.", "The crystal lies 11 meV per atom above another structure of this formula, one built by analogy in space group Pnma."]}, "run_times": {"this_property": ["Our DFT code, r²SCAN single point with density of states (8 atoms, 9×9×9 k-mesh, 17×17×17 k-mesh for the density of states): 62 s on 16 vCPUs (AMD EPYC)."]}}